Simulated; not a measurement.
{"formula": "Sr3LaFe2Ta2O12", "space_group": "P1", "property": "spontaneous polarisation and its reversal", "method": {"name": "r²SCAN+U (U = 2.5 eV on Fe), with a search for a non-polar structure from which the Berry phase could be followed, at 0 K", "program": "The DFT code, with our own scripts for that search", "known_error": "The error of these figures isn't known, since our tests against measurement counted no such run."}, "notes": ["Of six far references that were found, DFT was given only the one that a learned potential, PET-OMat, chose after relaxing each itself. No value here is the potential's.", "References were sought only in the cell of the crystal's magnetic order. An antipolar order that needs a larger cell wasn't tried, and could lie far lower, even below the crystal.", "The search can miss a real ferroelectric, as in our tests it did NaNO₂, which reverses by turning its groups.", "The values leave out spin–orbit coupling.", "The remaining notes are on the crystal's structure and ground state.", "In our tests on oxides, the gap in r²SCAN with a U missed measured ones by 0.5 eV on average, and was about as often too wide as too narrow.", "r²SCAN+U can choose the wrong magnetic order, or give one to a crystal that really has none."], "caution": "Some of these results are doubtful; see the notes after them.", "structure": {"cell": {"a": 5.643, "b": 5.644, "c": 8.007, "alpha": 90.42, "beta": 89.85, "gamma": 89.47}, "sites": [["Sr", "1a", 0, 0, 0], ["Sr", "1a", 0.0137, 0.9534, 0.4967], ["Sr", "1a", 0.5029, 0.4524, 0.4963], ["La", "1a", 0.5087, 0.5134, 0.0052], ["Fe", "1a", 0.0069, 0.4782, 0.7491], ["Fe", "1a", 0.5054, 0.9779, 0.2493], ["Ta", "1a", 0.0068, 0.4749, 0.2521], ["Ta", "1a", 0.5039, 0.9794, 0.7462], ["O", "1a", 0.076, 0.4711, 0.9992], ["O", "1a", 0.2079, 0.1919, 0.2724], ["O", "1a", 0.2331, 0.2005, 0.72], ["O", "1a", 0.2822, 0.704, 0.7173], ["O", "1a", 0.2841, 0.6767, 0.2755], ["O", "1a", 0.445, 0.9566, 0.9885], ["O", "1a", 0.5705, 0.9868, 0.5091], ["O", "1a", 0.7229, 0.2527, 0.7885], ["O", "1a", 0.7236, 0.2787, 0.207], ["O", "1a", 0.7716, 0.7463, 0.783], ["O", "1a", 0.7949, 0.7516, 0.2151], ["O", "1a", 0.9488, 0.4806, 0.496]], "relaxed_in": "r²SCAN+U (U = 2.5 eV on Fe)", "starting_structure": "a calculated one from the Materials Project"}, "values": {"spontaneous_polarisation_μC_per_cm2": null, "switching_barrier_upper_bound_meV_per_atom": null, "polar_well_depth_upper_bound_meV_per_atom": null, "ideal_switching_field_upper_bound_MV_per_cm": null}, "ground_state": {"method": "r²SCAN+U", "program": "dft", "energy_above_hull_meV_per_atom": 5, "magnetic_order": "antiferromagnetic"}, "notes_on_the_results": {"notes": ["This run failed a check, so its figures are only in these notes, as calculated, and aren't given as values. The non-polar structure that was found is so distant that, without a firm path to it, it says little of the polar well.", "No polarisation or barrier is given. The reference is a non-polar structure halfway to the reversed crystal, but its moments aren't the crystal's. Each atom is taken straight to a nearby place of its kind in the reversed copy, so routes on which a group turns far, and most on which layers slide, aren't tried.", "Relaxed with its symmetry held, the reference has space group P-1, and came out 280 meV per atom above the crystal.", "With its own axes and origin, it has a = 6.785 Å, b = 7.03 Å, c = 7.279 Å, alpha = 86.92°, beta = 88.57° and gamma = 68.19°, with Sr at 1a (0, 0, 0), Sr at 2i (0.4052, 0.4591, 0.7687), La at 1f (0.5, 0, 0.5), Fe at 1d (0.5, 0, 0), Fe at 1g (0, 0.5, 0.5), Ta at 2i (0.2471, 0.3236, 0.1718), O at 2i (0.0257, 0.6331, 0.7036), O at 2i (0.2174, 0.2385, 0.9343), O at 2i (0.2509, 0.5758, 0.091), O at 2i (0.2889, 0.3687, 0.4675), O at 2i (0.3217, 0.9749, 0.2352) and O at 2i (0.4411, 0.801, 0.8001).", "The search found only far references, which take a large shear, or a shift of over 1.2 Å for some atom or 0.56 Å as a root mean square. A real crystal may well not switch by so long a route.", "With a U this crystal's electrons have several states, which weren't searched again in the reference. That could therefore lie lower, so its energy, the well's depth and the field aren't given as values. Where a reference slides back into the crystal, it is relaxed again from a symmetric filling of the orbitals, which can leave it tens of meV per atom too high.", "The remaining notes are on the crystal's structure and ground state.", "The lowest calculated mixture of competing phases rests on the fitted energy of Fe, with which that metal's compounds are usually off by 0.1 eV for each of its atoms, and seldom by over 0.3. Alloys and other metal-rich compounds of Fe are left out in r²SCAN+U, and one of them might lower the mixture."]}, "run_times": {"this_property": ["The learned potential PET-OMat, screening of polarisation-switching paths (40 atoms, 6 paths): 95 s on 4 vCPUs (AMD EPYC).", "r²SCAN+U relaxation, 2 runs (40 atoms, spin-polarised): 39 s (32 k-points, 2 steps) and 9.2 min (36 k-points, 32 steps) on 16 vCPUs (AMD EPYC).", "r²SCAN+U single point (40 atoms, 64 k-points, spin-polarised): 55 s on 16 vCPUs (AMD EPYC).", "r²SCAN+U single point with band energies, 3 runs (40 atoms, 64 k-points, spin-polarised): from 69 s (bands at 29 k-points) to 2.4 min (bands at 94 k-points) on 16 vCPUs, summing to 4.7 min.", "Together these used 4.2 vCPU-hours."]}}